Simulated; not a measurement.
{"formula": "Li3Sc(BO3)2", "space_group": "P2_1/c", "property": "band gap", "method": {"name": "HSE06, without phonons or spin–orbit coupling, but for the values that name the coupling", "program": "dft"}, "notes": ["Coordinates of k are in the reciprocal axes of the conventional cell."], "structure": {"cell": {"a": 4.764, "b": 5.928, "c": 9.383, "beta": 119.84}, "sites": [["Li", "2a", 0, 0, 0], ["Li", "4e", 0.3128, 0.2509, 0.2965], ["Sc", "2c", 0, 0, 0.5], ["B", "4e", 0.3908, 0.6931, 0.3757], ["O", "4e", 0.1224, 0.7357, 0.3898], ["O", "4e", 0.3072, 0.2477, 0.4966], ["O", "4e", 0.3709, 0.5832, 0.2412]], "relaxed_in": "r²SCAN", "starting_structure": "a measured one from the Crystallography Open Database"}, "values": {"band_gap_eV": 6.7, "gap_type": "indirect", "valence_top_at": "zone-boundary point k = (0.5, 0, 0)", "conduction_bottom_at": "Γ", "least_direct_gap_eV": 6.74, "least_direct_gap_at": "zone-boundary point k = (0.5, 0, 0)", "band_gap_with_spin_orbit_eV": 6.7}, "ground_state": {"method": "r²SCAN", "program": "dft", "energy_above_hull_meV_per_atom": 0, "band_gap_eV": 5.28, "magnetic_order": "none"}, "notes_on_the_results": {"notes": ["Spin–orbit coupling doesn't change the gap in r²SCAN on this structure, and so is taken not to change HSE06's."], "on_the_method": {"known_error": "In our tests on 19 crystals other than halides to which it gave over 6 eV, HSE06 missed the measured gap, mostly an edge of absorption, by 0.65 eV on average, and was usually too narrow."}}, "run_times": {"this_property": ["HSE06 single point with band energies (24 atoms, 24 k-points, bands at 4 k-points): 15 s on 16 vCPUs (AMD EPYC).", "r²SCAN+SOC single point with band energies (24 atoms, 40 k-points, with a search for the band edges over many further k-points): 11 s on 16 vCPUs (AMD EPYC).", "Together these used 6.9 vCPU-minutes.", "Of these, the runs added for a study of the band edges with spin–orbit coupling (methods run: r²SCAN+SOC) used 2.9 vCPU-minutes.", "A calculation may also rest on runs that weren't added for it."]}}